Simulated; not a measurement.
{"formula": "HgC3NH4Cl2", "space_group": "P-1", "property": "spin–orbit splittings at the band edges", "method": {"name": "r²SCAN with spin–orbit coupling", "program": "dft", "known_error": "In our tests on 11 semiconductors with no atom heavier than tellurium, r²SCAN's split-off energies were typically 5% under the measured ones (in Carrier and Wei, arXiv:cond-mat/0403409), while its gaps are usually too narrow, and its spin splittings have had only one test against measurement (Sakano et al., arXiv:1205.3005)."}, "notes": ["The bands, and so the gap, were made self-consistent with spin–orbit coupling, with no atom moved.", "The crystal has an inversion, which with time reversal keeps every level twofold, so no band's spins are split.", "Coordinates of k are in the reciprocal axes of the conventional cell.", "The remaining notes are on the crystal's structure and ground state.", "In a crystal of molecules, the gap in r²SCAN+rVV10 was typically 35 to 45% narrower than by G₀W₀ in our tests."], "structure": {"cell": {"a": 3.843, "b": 8.017, "c": 9.953, "alpha": 80.62, "beta": 86.34, "gamma": 80.18}, "sites": [["N", "2i", 0.0171, 0.3779, 0.1152], ["H", "2i", 0.083, 0.4111, 0.6765], ["H", "2i", 0.1038, 0.7868, 0.0079], ["H", "2i", 0.2535, 0.6991, 0.2443], ["H", "2i", 0.3492, 0.4768, 0.3091], ["Hg", "2i", 0.1337, 0.1245, 0.3101], ["C", "2i", 0.0565, 0.6579, 0.0048], ["C", "2i", 0.0751, 0.5363, 0.123], ["C", "2i", 0.1547, 0.5779, 0.2567], ["Cl", "2i", 0.3009, 0.7816, 0.5259], ["Cl", "2i", 0.3963, 0.0161, 0.819]], "relaxed_in": "r²SCAN+rVV10", "starting_structure": "a measured one from the Crystallography Open Database"}, "values": {"r²SCAN_gap_without_the_coupling_eV": 2.89, "r²SCAN_gap_with_the_coupling_eV": 2.87, "valence_top_at": "Γ", "conduction_bottom_at": "zone-boundary point k = (0.5, 0.5, 0.5)", "valence_spin_splitting_meV": 0, "valence_spin_splitting_coefficient_α_eV_Å": 0, "conduction_spin_splitting_meV": 0, "conduction_spin_splitting_coefficient_α_eV_Å": 0}, "ground_state": {"method": "r²SCAN+rVV10", "program": "dft", "energy_above_hull_meV_per_atom": 227, "magnetic_order": "none"}, "notes_on_the_results": {"notes": ["Without the coupling, neither edge is a threefold level that lies clear of the other bands, so no split-off energy is given."]}, "run_times": {"this_property": ["r²SCAN single point (22 atoms, 36 k-points): 15 s on 4 vCPUs (AMD EPYC).", "r²SCAN single point (22 atoms, 144 k-points): 11 s on 16 vCPUs (AMD EPYC).", "r²SCAN single point with band energies, 3 runs (22 atoms, 36 k-points): from 7 s (bands at 30 k-points) to 11 s (bands at 140 k-points) on 16 vCPUs (AMD EPYC), summing to 26 s.", "r²SCAN+SOC single point with band energies (22 atoms, 36 k-points, with a search for the band edges over many further k-points): 16 s on 16 vCPUs (AMD EPYC).", "Together these used 15 vCPU-minutes."]}}